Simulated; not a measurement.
{"formula": "Zr3Cu4Ge4", "space_group": "Immm", "property": "relaxed structure and formation energy", "method": {"name": "r²SCAN", "program": "dft", "known_error": "On alloys and other crystals with few anions or none in our tests, it missed measured formation enthalpies by 0.05 eV per atom and volumes by 1.5% on average. Its competing phases and elements may have used any of our builds. Put on one zero, their energies agreed within 0.13 meV per atom in nine of ten, but about one magnetic run in fifty ended in another state."}, "notes": ["A learned potential took the relaxation's first steps, and DFT finished it. No distortion of lower symmetry was looked for, except any that an order of spins or orbitals brings, so the crystal may be unstable against one.", "The hull is built from a list of measured and predicted phases of these elements, in the same method. Most of those were relaxed by a learned potential and then loosely by DFT, which in a few left the potential's cell as it was.", "In our tests the cohesive energies of 22 transition metals missed by 0.4 eV per atom on average, and a compound carries its elements' errors in proportion.", "The states at the Fermi level are averaged over about 0.1 eV.", "A label such as Zr1 counts that element's sites, in the structure's order.", "The formation energy is relative to ω-Zr (lower in r²SCAN than its usual form), fcc Cu and diamond Ge.", "Our list of phases has no other structure of this formula, so none was compared."], "values": {"formation_energy_eV_per_atom": -0.519, "energy_above_hull_meV_per_atom": 16, "cohesive_energy_eV_per_atom": 4.9, "band_gap_eV": 0.0, "states_at_fermi_level_per_eV_per_atom": 0.44, "unenhanced_sommerfeld_coefficient_mJ_per_K2_per_mol_of_atoms": 1.03, "density_g_per_cm3": 7.86, "volume_Å3_per_atom": 15.71, "magnetic_order": "none", "dimensions_of_bonding": 3, "is_polar": false, "nearest_neighbours_Å": {"Cu–Ge": 2.38, "Zr–Ge": 2.8, "Zr–Cu": 2.9}, "neighbours": {"Zr1": "6 Ge (4 at 2.80 and 2 at 2.87 Å), 8 Cu at 3.27 Å and 4 Zr at 3.65 Å", "Zr2": "6 Cu (4 at 2.90 and 2 at 2.99 Å), 6 Ge (4 at 2.90 and 2 at 2.91 Å) and 3 Zr (1 at 3.31 and 2 at 3.65 Å) [2 more Ge at 3.47 Å]", "Cu": "4 Ge (1 at 2.38, 2 at 2.43 and 1 at 2.51 Å), 1 Cu at 2.50 Å and 5 Zr (2 at 2.90, 1 at 2.99 and 2 at 3.27 Å) [2 more Cu at 3.00 Å]", "Ge1": "2 Cu at 2.38 Å, 1 Ge at 2.59 Å and 6 Zr (2 at 2.80 and 4 at 2.90 Å)", "Ge2": "6 Cu (4 at 2.43 and 2 at 2.51 Å) and 3 Zr (1 at 2.87 and 2 at 2.91 Å)"}, "lowest_mixture_of_other_formulas": [{"formula": "ZrCuGe", "space_group": "I4/mmm", "share_of_atoms": 0.545, "formation_energy_eV_per_atom": -0.643, "structure_is_by_analogy": true}, {"formula": "ZrCuGe2", "space_group": "P4/nmm", "share_of_atoms": 0.364, "formation_energy_eV_per_atom": -0.508, "structure_is_from": "the Materials Project"}, {"formula": "Cu", "share_of_atoms": 0.091}], "energy_above_that_mixture_meV_per_atom": 16}, "structure": {"cell": {"a": 3.995, "b": 6.507, "c": 13.293}, "sites": [["Zr", "2a", 0, 0, 0], ["Zr", "4j", 0.5, 0, 0.3753], ["Cu", "8l", 0, 0.308, 0.3293], ["Ge", "4h", 0, 0.1989, 0.5], ["Ge", "4i", 0, 0, 0.2161]], "relaxed_in": "r²SCAN", "before_relaxation": {"source": "a calculated one, made by putting other elements into a structure from the Materials Project or the Crystallography Open Database and relaxing it with the learned potential PET-OMat", "space_group": "Immm", "cell": {"a": 4.041, "b": 6.469, "c": 13.41}, "sites": [["Zr", "2a", 0, 0, 0], ["Zr", "4j", 0.5, 0, 0.3768], ["Cu", "8l", 0, 0.3066, 0.3289], ["Ge", "4h", 0, 0.2, 0.5], ["Ge", "4i", 0, 0, 0.2154]]}}, "notes_on_the_results": {"notes": ["The relaxed crystal is itself among the listed phases, one built by analogy with a form of Zr₃Cu₄Si₄.", "No lower state came from starting with parallel or opposed spins."]}, "run_times": {"relaxation_and_ground_state": ["The learned potential PET-MAD, first guess at the structure, which DFT may not use (11 atoms): 12 s on 4 vCPUs (AMD EPYC).", "r²SCAN single point, 10 runs (11 atoms): from 11 s (192 k-points, light settings) to 38 s (192 k-points, spin-polarised, light settings) on 4 vCPUs (AMD EPYC), summing to 3.8 min.", "r²SCAN single point, 4 runs (22 atoms, spin-polarised, light settings): from 21 s (96 k-points) to 45 s (120 k-points) on 16 vCPUs (AMD EPYC), summing to 2.0 min.", "r²SCAN relaxation, 2 runs (11 atoms): 11 s (240 k-points, 5 steps) and 15 s (540 k-points, 4 steps) on 16 vCPUs (AMD EPYC).", "r²SCAN single point with band energies (11 atoms, 240 k-points, bands at 210 k-points): 14 s on 16 vCPUs (AMD EPYC).", "Together these used 59 vCPU-minutes."]}}